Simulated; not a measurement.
{"formula": "Sc6Co5Zn", "space_group": "Immm", "property": "Bader charges", "method": {"name": "r²SCAN, with Bader's analysis of the density", "program": "our DFT code", "known_error": "In our tests on over 100 crystals, our DFT code's and VASP's mean charges of an element differed by 0.01 e in the median, and by about 0.3 e at most, in perchlorates, where our DFT code's match a calculation with all the electrons."}, "notes": ["Sites are numbered by element in the order of the structure's list, and are given only where an element's atoms differ by 0.05 e or more.", "A Bader charge is not an oxidation state: in a salt it's usually smaller, and in an alloy it also counts how the atoms share the space.", "Our own script averages the atoms' charges, and gives any maximum of the density on a bond between two like atoms of a non-metal or metalloid to those atoms.", "Electrons between the atoms, as in an electride, count as an atom's unless the density has a maximum there.", "The remaining notes are on the crystal's structure and ground state.", "r²SCAN puts the magnetic metals Cr, Fe and Co too low in energy beside many of their compounds, so one that has been made can seem unstable, most of all where that element is among its competing phases.", "r²SCAN can give a metal moments that are too large, or that the real one lacks, and can choose the wrong order."], "values": {"mean_charges_e": {"Sc": 1.43, "Co": -1.47, "Zn": -1.26}, "charges_of_unlike_sites_e": {"Co1": -1.48, "Co2": -1.51, "Co3": -1.42}, "mean_basin_volumes_Å3": {"Sc": 11.1, "Co": 21.2, "Zn": 21.9}}, "structure": {"cell": {"a": 4.503, "b": 6.409, "c": 13.467}, "sites": [["Sc", "4g", 0, 0.2354, 0], ["Sc", "8l", 0, 0.2573, 0.3285], ["Co", "2b", 0, 0.5, 0.5], ["Co", "4i", 0, 0, 0.1664], ["Co", "4j", 0.5, 0, 0.3361], ["Zn", "2c", 0.5, 0.5, 0]], "relaxed_in": "r²SCAN", "starting_structure": "a calculated one from the Alexandria database"}, "ground_state": {"method": "r²SCAN", "program": "our DFT code", "energy_above_hull_meV_per_atom": 17, "magnetic_order": "ferromagnetic"}, "run_times": {"this_property": ["Our DFT code, r²SCAN single point with Bader charges (12 atoms, 576 k-points, spin-polarised): 67 s on 16 vCPUs (AMD EPYC)."]}}